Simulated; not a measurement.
{"formula": "Sr3SmRhO6", "space_group": "R-3c", "property": "band gap under pressure", "method": {"name": "r²SCAN, from cells of slightly less and more volume with the shape and atoms relaxed, at 0 K", "program": "our DFT code", "known_error": "In our tests of r²SCAN on nine mostly stiff crystals without moments, the gap's dE/d ln V was on average 1.0 eV from the measured one and its dE/dP 7 meV per GPa, though a soft crystal's error per GPa can be many times that; none of those tests used our PAW files with 4f in the core."}, "notes": ["With 4f held in the core, the band edges are those of the other electrons, and the real crystal may have a 4f level between them.", "The remaining notes are on the crystal's structure and ground state.", "Sm is calculated as trivalent, with its 4f electrons held in the core, so their moment and levels are left out. Its PAW file is pslibrary's, regenerated with an added f projector that was set by agreement with VASP.", "Sm's empty 4f level may really lie below the conduction band, and narrow the gap.", "The gap in r²SCAN is usually too narrow, unless a real 4f level lies inside it."], "values": {"gap_slope_with_pressure_meV_per_GPa": 13.0, "gap_slope_with_log_volume_eV": -1.49, "least_direct_gap_slope_with_log_volume_eV": -1.66, "hydrostatic_bulk_modulus_GPa": 115}, "structure": {"cell": {"a": 9.808, "c": 11.466}, "sites": [["Sr", "18e", 0.3698, 0, 0.25], ["Sm", "6a", 0, 0, 0.25], ["Rh", "6b", 0, 0, 0], ["O", "36f", 0.0235, 0.1816, 0.3908]], "relaxed_in": "r²SCAN", "starting_structure": "a calculated one from the Materials Project"}, "ground_state": {"method": "r²SCAN", "program": "our DFT code", "energy_above_hull_meV_per_atom": 0, "band_gap_eV": 2.48, "magnetic_order_without_4f_moments": "none"}, "notes_on_the_results": {"notes": ["With 2% less and more volume (steps of 0.02 in ln V), and the shape and atoms relaxed, the pressure changes by +2.39 and −2.19 GPa, which is a bulk modulus of 115 GPa. Each 1% of volume changes a by 0.39% and c by 0.22%.", "The r²SCAN gap changes by +29 meV when squeezed and by −30 meV when stretched, so dE/d ln V is −1.49 eV and dE/dP is 13.0 meV per GPa.", "The least direct gap changes by +33 meV when squeezed and by −33 meV when stretched, so its dE/d ln V is −1.66 eV and its dE/dP is 14.5 meV per GPa."]}, "run_times": {"this_property": ["Our DFT code, r²SCAN relaxation in a fixed cell, 5 runs (22 atoms, 128 k-points): from 12 s to 16 s (both of those: 2 steps) on 16 vCPUs (AMD EPYC), summing to 69 s.", "Our DFT code, r²SCAN single point with band energies, 3 runs (22 atoms, 32 k-points, bands at 26 k-points): 12 to 13 s each on 4 vCPUs (AMD EPYC), summing to 37 s.", "Together these used 21 vCPU-minutes."]}}